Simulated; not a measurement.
{"formula": "ScZrFe2", "space_group": "Fm-3m", "property": "optical response and colour of a metal", "method": {"name": "r²SCAN", "program": "dft", "known_error": "In our tests on 21 metals, its reflectance near 633 nm missed the measured one by 4 percentage points in the median, but by 19 to 28 in copper, TiN and AuAl₂, and in an earlier test by 38 in VN."}, "notes": ["The spectrum is that of independent particles, without local fields or spin–orbit coupling. The free electrons' damping isn't calculated, but taken as 0.1 eV. The transitions between bands are smeared by 0.1 eV, and their lifetimes, which would smooth peaks and dips, are left out.", "A reflectance is a flat surface's at normal incidence, and the colour is that of its mirror reflection in daylight. They and ε are means over polarisations. The film is free-standing and has that mean ε, and the sunlight is AM1.5G. The sphere is far smaller than the wavelength, and a value for a range is a mean over photon energy. The dip is the lowest clear local minimum from 390 to 750 nm, and its place is only rough.", "These are the figures of the magnetic order that is given, and can change much with that order. The plasma energy and colour can be far off if the moments are false. Its magnetic order, with its orbitals, has less symmetry than the structure, and so adds to any difference between polarisations. Domains, or warmth, would average that part out.", "The lowest plasmon is taken as the first energy at which ε₁ rises through zero with an ε₂ under 2, or under 5 if that zero is sharp. The strongest peak of energy loss can lie far higher. Over 8 eV ε₁ often grazes zero, so the plasmon can be many eV wide, and another zero could have counted. Its energy hasn't been tested against measurement.", "The remaining notes are on the crystal's structure and ground state.", "r²SCAN puts the magnetic metals Cr, Fe and Co too low in energy beside many of their compounds, so one that has been made can seem unstable, most of all where that element is among its competing phases.", "r²SCAN can give a metal moments that are too large, or that the real one lacks, and can choose the wrong order."], "structure": {"cell": {"a": 6.401}, "sites": [["Sc", "4a", 0, 0, 0], ["Zr", "4b", 0.5, 0.5, 0.5], ["Fe", "8c", 0.25, 0.25, 0.25]], "relaxed_in": "r²SCAN", "starting_structure": "a calculated one from the Alexandria database"}, "values": {"unscreened_plasma_energy_of_free_electrons_eV": 3.35, "polarisation_of_plasmon_and_onset": "in the direction in which the crystal conducts best", "lowest_plasmon_eV": 14.0, "interband_onset_eV": null, "reflectance_percent": {"450 nm": 48, "550 nm": 57, "633 nm": 59, "650 nm": 59}, "permittivity_at_633_nm": {"ε1": -1.8, "ε2": 25}, "dip_in_reflectance": {"wavelength_nm": 420, "reflectance_percent": 46}, "interband_ε2": {"0.5 eV": 37, "0.75 eV": 30, "1 eV": 29, "1.25 eV": 39, "1.5 eV": 37, "2 eV": 25, "3 eV": 16, "5 eV": 10}, "plasmonic_quality_−ε1/ε2_at_633_nm": 0.07, "colour_CIELAB": {"L*": 80, "a*": 2, "b*": 8, "C*": 8}, "sunlight_absorbed_by_an_opaque_piece_percent": 42, "daylight_through_a_10_nm_film_percent": 24, "width_of_hyperbolic_range_eV": null, "absorption_of_a_small_sphere_in_water_um2_per_um3": {"400 to 700 nm": 14, "700 to 1350 nm": 3.8}, "mean_interband_ε2_from_800_to_2500_nm": 33}, "ground_state": {"method": "r²SCAN", "program": "dft", "energy_above_hull_meV_per_atom": 205, "magnetic_order": "antiferromagnetic"}, "notes_on_the_results": {"notes": ["The free electrons' plasma energy is 3.35 eV (3.7 nearly perpendicular to the ac plane, 3.7 at 8° from a and 2.6 along c). The plasmon is given for light polarised in the direction in which the crystal conducts best. That polarisation's ε₁ first rises through zero at 0.89 eV, but with an ε₂ of 28 that is too damped to count as a plasmon. The lowest zero that is sharp, or has little loss, is the plasmon at 14.00 eV.", "Up to 8 eV, the mean ε₂ of the transitions between bands has a local peak of 39 at 1.3 eV. For light polarised in the direction in which the crystal conducts best, the ε₂ of the transitions between bands is already over 1 at 0.3 eV, the lowest energy that is looked at, so no onset is given. A clear window, in which it stays under 1 just above the plasmon, is looked for only where the plasmon lies under 5 eV.", "At 633 nm, by axis, ε is −3.6 + 23i along b, −3.6 + 23i along a and 1.7 + 29i along c.", "Between 0.5 and 5 eV, a small sphere of it in water absorbs with its most prominent peak at 4.14 eV, where its cross-section for each volume is 48 μm² per μm³ and ε is −2.4 + 6.9i. The sphere's plasmon needs ε₁ near −3.5 and a small ε₂.", "From 2.79 eV to 3.55 eV, ε₁ is negative for one polarisation and positive for another, and that is the widest of several such stretches. But to count as hyperbolic it has to be larger in size than ε₂ in both, and no such range is 0.05 eV wide. Within that stretch it comes nearest at 3.15 eV, where ε is −4.5 + 21i along c and 3.4 + 16i along a.", "The order of its spins splits polarisations that the structure makes alike, so its contrast between polarisations and any hyperbolic range may owe something to that order, and aren't given as values."]}, "run_times": {"this_property": ["r²SCAN single point with independent-particle optics (8 atoms, 1,728 k-points, 137 bands, k·p interpolation between the k-points, spin-polarised): 72 s on 16 vCPUs (AMD EPYC)."]}}